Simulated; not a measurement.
{"formula": "Pd5Ga3", "space_group": "Pbam", "property": "surface energy and work function", "of": {"face": "(0 1 0)", "terminations": ["half a plane of Pd, with Ga at 0.44 Å beneath it as cut", "half a plane of Pd, with PdGa at 1.11 Å beneath it as cut"]}, "method": {"name": "r²SCAN on a slab", "program": "dft", "known_error": "In our r²SCAN tests, work functions were 0.2 eV too low on average and up to 0.7 (37 faces of 16 crystals), and five elements' mean surface energies within 21% of measurement; compounds' are untested."}, "notes": ["The surface stress is rough: in our test on one face of a metal, it went from 0.8 to 1.9 N/m with the mesh and the thickness.", "The cut leaves half of one plane on each side, and a face that ends in a whole plane can have very different values.", "The cut breaks 31.8 Pd–Ga (2.51 to 2.96 Å) and 20.4 Pd–Pd (2.86 to 3.02 Å) bonds per nm², for the two new faces together.", "The slab's two sides differ, so its energy and stress are their means, and any pair of numbers is in the order of the terminations.", "The slab is bare and stoichiometric. A learned potential (PET-OMat) chose its cut and starting positions, from which r²SCAN relaxed it, with its middle held. A reconstruction may have been missed, and no other thickness was tried."], "caution": "The crystal's structure or ground state is in some doubt; see the notes after the results.", "values": {"mean_surface_energy_J_per_m2": 1.42, "work_function_eV": [4.56, 4.68], "mean_tensile_surface_stress_averaged_over_directions_N_per_m": 1.3, "outer_atoms_move_out_from_slab_middle_A": [{"Pd": -0.33}, {"Pd": -0.34}]}, "structure": {"cell": {"a": 5.463, "b": 10.586, "c": 4.029}, "sites": [["Pd", "2a", 0, 0, 0], ["Pd", "4g", 0.0987, 0.2688, 0], ["Pd", "4h", 0.1878, 0.6046, 0.5], ["Ga", "2c", 0, 0.5, 0], ["Ga", "4h", 0.1514, 0.8541, 0.5]], "relaxed_in": "r²SCAN", "starting_structure": "a calculated one from the Materials Project", "slab": {"atoms": 32, "thickness_A": 10.6, "surface_cell": {"a": 6.79, "b": 6.79, "gamma": 72.8}}}, "ground_state": {"method": "r²SCAN", "program": "dft", "energy_above_hull_meV_per_atom": 13, "magnetic_order": "none"}, "notes_on_the_results": {"notes": ["Another cut of this face gives 1.44 J/m², as the mean of its two sides.", "Another cut of this face gives 1.48 J/m².", "Another cut of this face gives 1.43 J/m², as the mean of its two sides.", "The remaining notes are on the crystal's structure and ground state.", "Learned potentials relaxed some other structures of this formula and put them higher, and DFT didn't calculate them, so one may still be lower."]}, "run_times": {"this_property": ["The learned potential PET-OMat, first guess at the structure, which DFT may not use (16 atoms): 11 s on 4 vCPUs (Intel Xeon).", "The learned potential PET-OMat, screening and relaxations of candidate slabs, 3 runs (at most 112 atoms): from 50 s (1 face) to 3.0 min (14 faces) on 16 vCPUs (AMD EPYC), summing to 4.8 min.", "r²SCAN relaxation in a fixed cell, 6 runs (cell with vacuum): from 27 s (16 atoms, 63 k-points, 4 steps) to 4.0 min (80 atoms, 16 k-points, 5 steps) on 16 vCPUs (Intel Xeon), summing to 11 min.", "r²SCAN single point, 11 runs: from 29 s (16 atoms, 140 k-points, cell with vacuum) to 4.4 min (80 atoms, 36 k-points, cell with vacuum) on 16 vCPUs (Intel Xeon), summing to 14 min.", "Together these used 7.9 vCPU-hours.", "These runs were for 6 cuts of its faces together."]}}